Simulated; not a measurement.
{"formula": "Pb2NiPdO6", "space_group": "R3", "property": "relaxed structure and formation energy", "method": {"name": "r²SCAN+U (U = 2.4 eV on Ni)", "program": "dft", "known_error": "On oxides and halides with a U in our tests, it missed measured formation enthalpies by 0.03 eV per atom and volumes by 1% on average. Its competing phases and elements may have used any of our builds. Put on one zero, their energies agreed within 0.13 meV per atom in nine of ten, but about one magnetic run in fifty ended in another state."}, "notes": ["A learned potential took the relaxation's first steps, and DFT finished it. No distortion of lower symmetry was looked for, except any that an order of spins or orbitals brings, so the crystal may be unstable against one.", "The values with spin–orbit coupling rest on a further run, with no atom moved and the spins started along c. All the others leave it out. In our tests on four compounds of Pb, formation energies lay 0.12 eV per atom below measured enthalpies on average without the coupling, and 0.03 below with it.", "The hull is built from a list of measured and predicted phases of these elements, in the same method. Most of those were relaxed by a learned potential and then loosely by DFT, which in a few left the potential's cell as it was.", "The energies of the metals with a U, and of O₂, F₂ and Cl₂, each have a shift that is fitted to measured formation enthalpies.", "A label such as Pb1 counts that element's sites, in the structure's order.", "The formation energy is relative to fcc Pb, Ni's fitted energy, fcc Pd (ferromagnetic in r²SCAN, unlike the real metal; the moments lower that metal by about 10 meV per Pd atom) and O₂'s fitted energy.", "Our list of phases has no other structure of this formula, so none was compared.", "Its gap is called direct or indirect in the zone of the magnetic cell, which is twice as large as the crystal's primitive cell and folds its bands.", "In our tests on oxides of divalent Mn or Ni, the gap in r²SCAN with a U was mostly too narrow, by up to 1.8 eV.", "r²SCAN+U can choose the wrong magnetic order, or give one to a crystal that really has none."], "structure": {"cell": {"a": 5.52, "c": 14.135}, "sites": [["Pb", "3a", 0, 0, 0], ["Pb", "3a", 0, 0, 0.4764], ["Ni", "3a", 0, 0, 0.2159], ["Pd", "3a", 0, 0, 0.7059], ["O", "9b", 0.0551, 0.7085, 0.2864], ["O", "9b", 0.0994, 0.3453, 0.7798]], "relaxed_in": "r²SCAN+U (U = 2.4 eV on Ni)", "before_relaxation": {"source": "a calculated one from the Alexandria database", "space_group": "R3", "cell": {"a": 5.595, "c": 14.379}, "sites": [["Pb", "3a", 0, 0, 0], ["Pb", "3a", 0, 0, 0.4793], ["Ni", "3a", 0, 0, 0.2159], ["Pd", "3a", 0, 0, 0.7049], ["O", "9b", 0.0538, 0.7044, 0.2837], ["O", "9b", 0.0914, 0.3458, 0.7785]]}}, "values": {"formation_energy_eV_per_atom": -0.961, "energy_above_hull_meV_per_atom": 84, "band_gap_eV": 0.46, "gap_is_direct": false, "least_direct_gap_eV": 0.5, "density_g_per_cm3": 9.02, "volume_Å3_per_atom": 12.43, "magnetic_order": "antiferromagnetic", "kind_of_order_is_decided_in_this_method": true, "net_moment_μB_per_formula_unit": 0.0, "formation_energy_with_spin_orbit_eV_per_atom": -0.905, "band_gap_with_spin_orbit_eV": 0.42, "dimensions_of_bonding": 3, "is_polar": true, "nearest_neighbours_Å": {"Pd–O": 1.99, "Ni–O": 2.04, "Pb–O": 2.21}, "neighbours": {"Pb1": "6 O (3 at 2.21 and 3 at 2.25 Å)", "Pb2": "6 O (3 at 2.39 and 3 at 2.62 Å)", "Ni": "6 O (3 at 2.04 and 3 at 2.15 Å) [NiO₆ octahedron, angles 79 to 98°]", "Pd": "6 O (3 at 1.99 and 3 at 2.06 Å) [PdO₆ octahedron, angles 83 to 95°]", "O1": "1 Ni at 2.04 Å, 1 Pd at 2.06 Å and 2 Pb at 2.21 and 2.62 Å", "O2": "1 Pd at 1.99 Å, 1 Ni at 2.15 Å and 2 Pb at 2.25 and 2.39 Å"}, "shortest_distances_of_other_pairs_Å": {"Pb–Ni": 3.05, "Pb–Pd": 3.23, "Pb–Pb": 3.77, "Ni–Pd": 3.88}, "lowest_mixture_of_other_formulas": [{"formula": "PbNiO3", "space_group": "R3c", "share_of_atoms": 0.5, "formation_energy_eV_per_atom": -1.15, "structure_is_from": "the Materials Project"}, {"formula": "PbO2", "space_group": "P4_2/mnm", "share_of_atoms": 0.25, "formation_energy_eV_per_atom": -1.063, "structure_is_from": "the Materials Project"}, {"formula": "PbPd6O8", "space_group": "Fm-3m", "share_of_atoms": 0.25, "formation_energy_eV_per_atom": -0.815, "structure_is_by_analogy": true}], "energy_above_that_mixture_meV_per_atom": 84}, "notes_on_the_results": {"notes": ["Through its 6 O, Pb1 shares a face with 1 Ni, edges with 3 Pd, and corners with 6 Pb (Pb–O–Pb 109 to 119°) and 3 Ni. Through its 6 O, Pb2 shares a face with 1 Pd, edges with 3 Ni, and corners with 6 Pb (Pb–O–Pb 109 to 119°) and 3 Pd. Through its 6 O, Ni shares a face with 1 Pb, edges with 3 Pb, and corners with 3 Pb and 6 Pd. Through its 6 O, Pd shares a face with 1 Pb, edges with 3 Pb, and corners with 3 Pb and 6 Ni.", "Occupations of the d shells' natural orbitals, out of 1 for each spin, with U = 2.4 eV on Ni: Ni, majority 1.00 × 2, 0.99, 0.98 × 2 and minority 0.99 × 3, 0.15 × 2.", "Spin–orbit coupling changes the gap by at most a third, and on average narrows the direct gaps by under a third of the least one, so the bands are taken not to be inverted by it."]}, "run_times": {"relaxation_and_ground_state": ["The learned potential PET-OMat, first guess at the structure, which DFT may not use (10 atoms): 11 s on 4 vCPUs (Intel Xeon).", "r²SCAN+U single point, 5 runs (10 atoms): from 11 s (162 k-points, light settings) to 25 s (4×4×4 k-mesh, spin-polarised) on 4 vCPUs (Intel Xeon), summing to 1.7 min.", "r²SCAN+U single point, 6 runs (spin-polarised): from 15 s (10 atoms, 7×7×7 k-mesh) to 59 s (20 atoms, 200 k-points) on 16 vCPUs (Intel Xeon), summing to 3.1 min.", "r²SCAN+U search for the lowest filling of the orbitals (10 atoms, 25 k-points, spin-polarised, light settings): 43 s on 4 vCPUs (Intel Xeon).", "r²SCAN+U relaxation (10 atoms, 162 k-points, spin-polarised, 7 steps): 18 s on 16 vCPUs (Intel Xeon).", "r²SCAN+U single point with band energies, 4 runs (20 atoms, spin-polarised): from 46 s (60 k-points, bands at 16 k-points) to 1.9 min (200 k-points, bands at 91 k-points) on 16 vCPUs, summing to 5.1 min.", "r²SCAN+U+SOC single point with band energies, 2 runs (20 atoms, 60 k-points): 63 s (bands at 16 k-points) and 91 s (with a search for the band edges over many further k-points) on 16 vCPUs (Intel Xeon).", "Together these used 3.1 vCPU-hours."]}}